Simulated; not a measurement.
{"formula": "BiMgVO5", "space_group": "P2_1/c", "property": "elastic stiffness", "method": {"name": "r²SCAN, from the stresses under strains of about 1% with the atoms relaxed, at 0 K", "program": "dft", "known_error": "In our tests of r²SCAN on semiconductors and insulators without moments, the bulk modulus was typically 6% from the measured one (167 crystals), and the shear modulus 4%, mostly too high (57)."}, "notes": ["The constants are the independent ones, in Voigt's notation, with x along a and y in the plane of a and b.", "The first three moduli are a polycrystal's, as Hill's means of Reuss's and Voigt's bounds, and they give the sound speeds and the Debye temperature. The hydrostatic bulk modulus is a single crystal's, in the limit of zero pressure. The minimum conductivity is Cahill's estimate of what vibrations alone would carry in the same solid fully disordered, at high temperature, and isn't the crystal's.", "An elastically stable crystal can still have unstable vibrations.", "The values leave out spin–orbit coupling.", "The remaining notes are on the crystal's structure and ground state.", "With spin–orbit coupling a gap in r²SCAN is usually too narrow, so it needn't be nearer the real one than the gap without."], "caution": "The crystal's structure or ground state is in some doubt; see the notes after the results.", "values": {"bulk_modulus_GPa": 78.7, "shear_modulus_GPa": 43.8, "young_modulus_GPa": 111, "poisson_ratio": 0.27, "elastically_stable": true, "elastic_constants_GPa": {"C11": 126, "C12": 43.8, "C13": 48.5, "C22": 160, "C23": 60.1, "C33": 128, "C44": 47.1, "C55": 61.0, "C66": 33.1, "C15": -6.0, "C25": -4.9, "C35": -12.4, "C46": 9.7}, "density_g_per_cm3": 5.44, "hydrostatic_bulk_modulus_GPa": 77.6, "bulk_modulus_bounds_GPa": [77.6, 79.8], "shear_modulus_bounds_GPa": [42.0, 45.6], "universal_anisotropy_index": 0.46, "bulk_over_shear_modulus": 1.79, "young_moduli_along_x_y_z_GPa": [104, 127, 94.9], "linear_compressibilities_along_x_y_z_per_TPa": [5.18, 3.19, 4.52], "longitudinal_sound_speed_km_per_s": 5.02, "transverse_sound_speed_km_per_s": 2.84, "mean_sound_speed_km_per_s": 3.16, "debye_temperature_K": 391, "minimum_lattice_thermal_conductivity_W_per_m_K": 1.0}, "measured": ["Measured: density 5.455 g/cm³ (powder, calculated from X-ray cell, X-ray diffraction)."], "structure": {"cell": {"a": 5.31, "b": 11.605, "c": 7.847, "beta": 113.03}, "sites": [["Bi", "4e", 0.0656, 0.0947, 0.1796], ["Mg", "4e", 0.4491, 0.079, 0.8236], ["V", "4e", 0.1897, 0.6492, 0.9732], ["O", "4e", 0.1493, 0.1729, 0.6311], ["O", "4e", 0.2373, 0.0261, 0.9837], ["O", "4e", 0.2569, 0.5731, 0.1741], ["O", "4e", 0.2958, 0.5699, 0.8261], ["O", "4e", 0.3261, 0.7145, 0.5155]], "relaxed_in": "r²SCAN", "starting_structure": "a calculated one from the Materials Project"}, "ground_state": {"method": "r²SCAN", "program": "dft", "energy_above_hull_meV_per_atom": 0, "magnetic_order": "none"}, "notes_on_the_results": {"notes": ["The remaining notes are on the crystal's structure and ground state.", "Learned potentials relaxed some other structures of this formula and put them higher, and DFT didn't calculate them, so one may still be lower.", "The ground state's band edges weren't searched for again with spin–orbit coupling, so its gap with that may be too wide.", "Without spin–orbit coupling, a wide gap in r²SCAN of an oxide of Bi is typically within about 10% of the measured edge of absorption."]}, "run_times": {"this_property": ["r²SCAN relaxation in a fixed cell for the elastic constants, 9 runs (32 atoms, 48 k-points): from 16 s (4 steps) to 59 s (7 steps) on 16 vCPUs (AMD EPYC), summing to 6.3 min."]}}